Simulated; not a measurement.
{"formula": "Sc2Au2Sn", "space_group": "P4/mbm", "property": "optical response and colour of a metal", "method": {"name": "r²SCAN", "program": "dft", "known_error": "In our tests on 21 metals, its reflectance near 633 nm missed the measured one by 4 percentage points in the median, but by 19 to 28 in copper, TiN and AuAl₂, and in an earlier test by 38 in VN."}, "notes": ["The spectrum is that of independent particles, without local fields or spin–orbit coupling. The free electrons' damping isn't calculated, but taken as 0.1 eV. The transitions between bands are smeared by 0.1 eV, and their lifetimes, which would smooth peaks and dips, are left out.", "A reflectance is a flat surface's at normal incidence, and the colour is that of its mirror reflection in daylight. They and ε are means over polarisations. The film is free-standing and has that mean ε, and the sunlight is AM1.5G. The sphere is far smaller than the wavelength, and a value for a range is a mean over photon energy. The dip is the lowest clear local minimum from 390 to 750 nm, and its place is only rough.", "r²SCAN puts the filled d bands of Au too high, so any transitions from them begin too low, in a true metal by some tenths of an eV.", "The lowest plasmon is taken as the first energy at which ε₁ rises through zero with an ε₂ under 2, or under 5 if that zero is sharp. The strongest peak of energy loss can lie far higher. Over 8 eV ε₁ often grazes zero, so the plasmon can be many eV wide, and another zero could have counted. Its energy hasn't been tested against measurement.", "The remaining notes are on the crystal's structure and ground state.", "A real form can lie above another if it is made at high pressure or temperature. DFT can also misrank two forms, as r²SCAN puts rutile above anatase, and hcp Co above bcc."], "values": {"unscreened_plasma_energy_of_free_electrons_eV": 4.14, "least_unscreened_plasma_energy_over_polarisations_eV": 2.73, "polarisation_of_plasmon_and_onset": "along c", "lowest_plasmon_eV": 12.54, "interband_onset_eV": null, "reflectance_percent": {"450 nm": 56, "550 nm": 57, "633 nm": 60, "650 nm": 61}, "permittivity_at_633_nm": {"ε1": 0.46, "ε2": 27}, "dip_in_reflectance": {"wavelength_nm": 540, "reflectance_percent": 57}, "interband_ε2": {"0.5 eV": 25, "0.75 eV": 53, "1 eV": 47, "1.25 eV": 27, "1.5 eV": 24, "2 eV": 27, "3 eV": 14, "5 eV": 8.1}, "colour_CIELAB": {"L*": 81, "a*": 0, "b*": 1, "C*": 1}, "sunlight_absorbed_by_an_opaque_piece_percent": 38, "daylight_through_a_10_nm_film_percent": 18, "width_of_hyperbolic_range_eV": 0.07, "absorption_of_a_small_sphere_in_water_um2_per_um3": {"400 to 700 nm": 15, "700 to 1350 nm": 3.9}, "mean_interband_ε2_from_800_to_2500_nm": 37}, "structure": {"cell": {"a": 7.608, "c": 3.516}, "sites": [["Sc", "4g", 0.1671, 0.6671, 0], ["Au", "4h", 0.3701, 0.8701, 0.5], ["Sn", "2b", 0, 0, 0.5]], "relaxed_in": "r²SCAN", "starting_structure": "a calculated one from the Materials Project"}, "ground_state": {"method": "r²SCAN", "program": "dft", "energy_above_hull_meV_per_atom": 50, "magnetic_order": "none"}, "notes_on_the_results": {"notes": ["The free electrons' plasma energy is 4.14 eV (2.7 across c and 6.0 along c). The plasmon is given for light polarised along c, where the crystal conducts best. That polarisation's ε₁ first rises through zero at 4.73 eV, but with an ε₂ of 4.9 that is too damped to count as a plasmon. With such a loss a zero counts only if its width is under a fifth of its energy, and this one's width is 1.53 eV. The lowest zero that is sharp, or has little loss, is the plasmon at 12.54 eV.", "Up to 8 eV, the mean ε₂ of the transitions between bands has local peaks of 61 at 0.8 eV and 8.0 at 5.0 eV. For light polarised along c, the ε₂ of the transitions between bands is already over 1 at 0.3 eV, the lowest energy that is looked at, so no onset is given. A clear window, in which it stays under 1 just above the plasmon, is looked for only where the plasmon lies under 5 eV.", "At 633 nm, by axis, ε is 3.8 + 35i across c and −6.2 + 11i along c. Depending on the polarisation, it reflects 61% across c and 58% along c, a contrast of 2 points by the unrounded values.", "Between 0.5 and 5 eV, a small sphere of it in water absorbs with its most prominent peak at 4.52 eV, where its cross-section for each volume is 76 μm² per μm³ and ε is −1.3 + 4.9i for the polarisation that absorbs most. The sphere's plasmon needs ε₁ near −3.5 and a small ε₂.", "From 0.52 eV to 0.59 eV the crystal is hyperbolic: ε₁ is negative for one polarisation and positive for another, and in both larger in size than ε₂. The loss matters least at 0.57 eV, where ε is 33 + 28i across c and −67 + 56i along c. Its lower end is set by the positive ε₁, and just beyond it ε is 25 + 26i across c. Its upper end is set by the negative ε₁, and just beyond it ε is −55 + 56i along c.", "The remaining notes are on the crystal's structure and ground state.", "Another structure of this formula, one from the Materials Project in space group P4_2/mnm, lies 17 meV per atom below the crystal."]}, "run_times": {"this_property": ["r²SCAN single point with independent-particle optics (10 atoms, 300 k-points, 79 empty bands): 17 min on 4 vCPUs (AMD EPYC)."]}}